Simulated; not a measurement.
{"formula": "Ag6Al5", "space_group": "P1", "property": "orbital make-up of the electronic states", "method": {"name": "r²SCAN, with Löwdin's projections of the states", "program": "our DFT code", "known_error": "In our tests on 61 crystals, our DFT code and VASP agreed within 0.05 eV on a centre and 1 point on a share nine times in ten, but another choice of orbitals often changes a share by 10 to 60% of itself, and typically moves a centre by 0.1 eV, or by 0.3 for an early metal's d and 0.7 for a metal's p."}, "notes": ["Our DFT code projects the states on free atoms' orbitals, made orthogonal by Löwdin's method, and our own script averages over energy, so counts and shares are approximate.", "A shell's centre is the mean energy of the middle 80% of its filled states, over all its element's atoms, and its marks are the means around their 10% and 90% points. Its count includes its share of the bonds, so a formally empty shell has one too.", "Energies are from the Fermi level, and states are counted down to −12 eV, or −17 for Al 3p. A shell may have gaps between its marks, so its centre is a mean and needn't be a level. Weight in a distant band can pull a mark far out, and the centre too.", "Densities of states are of both spins, and are converged to about 5%, except beside narrow peaks and in dips. Those at the Fermi level are averaged over about 0.1 eV, so beside a steep edge they take in its tail."], "caution": "Some of these results are doubtful; see the notes after them.", "values": {"filled_shells": {"Ag 4d": {"electrons_per_atom": 9.8, "centre_eV": -5.77, "lower_mark_eV": -7.0, "upper_mark_eV": -4.4}, "Al 3p": {"electrons_per_atom": 2.5, "centre_eV": -4.11, "lower_mark_eV": -8.0, "upper_mark_eV": -0.8}}, "states_at_the_fermi_level_per_eV_per_atom": 0.3, "mean_states_per_eV_per_atom_in_ranges_from_the_fermi_level": {"−1.5 to 0 eV": 0.28, "−0.3 to 0 eV": 0.28, "0 to 0.3 eV": 0.31, "0 to 1.5 eV": 0.31}, "shares_at_the_fermi_level_percent": {"Al 3p": 46, "Ag 4d": 11, "the rest": 43}, "states_at_the_fermi_level_per_eV_per_atom_of_its_element": {"Ag 4d": 0.06, "Al 3p": 0.3}}, "structure": {"cell": {"a": 4.871, "b": 4.967, "c": 7.646, "alpha": 97.71, "beta": 91.34, "gamma": 99.5}, "sites": [["Ag", "1a", 0, 0, 0], ["Ag", "1a", 0.0629, 0.537, 0.1852], ["Ag", "1a", 0.2421, 0.6181, 0.5509], ["Ag", "1a", 0.3652, 0.1704, 0.7238], ["Ag", "1a", 0.4556, 0.7115, 0.9165], ["Ag", "1a", 0.6178, 0.8297, 0.2917], ["Al", "1a", 0.1619, 0.0859, 0.3644], ["Al", "1a", 0.529, 0.2655, 0.0958], ["Al", "1a", 0.7067, 0.3667, 0.4598], ["Al", "1a", 0.8098, 0.9063, 0.6451], ["Al", "1a", 0.9044, 0.4514, 0.8246]], "relaxed_in": "r²SCAN", "starting_structure": "a calculated one from the Alexandria database"}, "ground_state": {"method": "r²SCAN", "program": "our DFT code", "energy_above_hull_meV_per_atom": 44, "magnetic_order": "none"}, "notes_on_the_results": {"notes": ["Within 1.5 eV of the Fermi level the density of states, per eV and atom and averaged over about 0.1 eV, is highest (0.35) at +1.40 eV. Within 1.5 eV of the Fermi level it is lowest (0.26) at −0.70 eV.", "The rest of the states lies in shells that aren't named, such as most elements' outer s, or in no orbital, as between the atoms. At the Fermi level it is so large that the named shells are a poor description. Most metals' empty p shells aren't projected on, so their neighbours' counts and shares take in part of that weight.", "The remaining notes are on the crystal's structure and ground state.", "Another structure of this formula, one from Alexandria in space group Cm, lies 8 meV per atom below the crystal."]}, "run_times": {"this_property": ["Our DFT code, r²SCAN single point with density of states (11 atoms, 320 k-points, 1,764-point k-mesh for the density of states): 1.8 min on 16 vCPUs (AMD EPYC)."]}}